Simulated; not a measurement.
{"formula": "Sc2Co3Ga", "space_group": "P6_3/mmc", "property": "magnetic moments under pressure", "method": {"name": "r²SCAN, from cells of slightly less and more volume with the shape and atoms relaxed, at 0 K", "program": "dft", "known_error": "In our tests of r²SCAN on three strongly magnetic metals, the net moment's fall with pressure was within 12% of the measured one in two of them, but three times too small in YFe₂, and in 29 crystals whose d ln m/d ln V was 1 or more, another meta-GGA found no magnetic order in half, and typically differed by a factor of two in the rest."}, "notes": ["The remaining notes are on the crystal's structure and ground state.", "r²SCAN can give a metal moments that are too large, or that the real one lacks, and can choose the wrong order."], "values": {"log_moment_slope_with_log_volume": 1.38, "hydrostatic_bulk_modulus_GPa": 123}, "structure": {"cell": {"a": 4.941, "c": 8.243}, "sites": [["Sc", "4f", "1/3", "2/3", 0.0693], ["Co", "6h", 0.8271, 0.6542, 0.25], ["Ga", "2a", 0, 0, 0]], "relaxed_in": "r²SCAN", "starting_structure": "a calculated one from the Open Quantum Materials Database"}, "ground_state": {"method": "r²SCAN", "program": "dft", "energy_above_hull_meV_per_atom": 0, "magnetic_order": "ferromagnetic"}, "notes_on_the_results": {"notes": ["With 2% less and more volume (steps of 0.02 in ln V), and the shape and atoms relaxed, in the same magnetic order, the pressure changes by +2.58 and −2.34 GPa, which is a bulk modulus of 123 GPa. Each 1% of volume changes a by 0.29% and c by 0.43%.", "The integral of the spin density's size, which is 1.08 μB per atom, changes by −2.76% when squeezed and by +2.77% when stretched, so d ln m/d ln V is 1.38. The net moment changes by −0.051 and +0.056 μB per formula unit."]}, "run_times": {"this_property": ["r²SCAN relaxation in a fixed cell, 5 runs (12 atoms, 600 k-points, spin-polarised): from 18 s (2 steps) to 21 s (3 steps) on 16 vCPUs (AMD EPYC), summing to 98 s."]}}